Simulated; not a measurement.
{"formula": "Ti4NiBi2", "space_group": "I4/mcm", "property": "magnetic moments under pressure", "method": {"name": "r²SCAN, from cells of slightly less and more volume with the shape and atoms relaxed, at 0 K", "program": "dft", "known_error": "In our tests of r²SCAN on three strongly magnetic metals, the net moment's fall with pressure was within 12% of the measured one in two of them, but three times too small in YFe₂, and in 29 crystals whose d ln m/d ln V was 1 or more, another meta-GGA found no magnetic order in half, and typically differed by a factor of two in the rest."}, "notes": ["The values leave out spin–orbit coupling."], "caution": "The crystal's structure or ground state is in some doubt; see the notes after the results.", "values": {"log_moment_slope_with_log_volume": 2.22, "hydrostatic_bulk_modulus_GPa": 87.6}, "structure": {"cell": {"a": 10.661, "c": 4.785}, "sites": [["Ti", "16k", 0.0829, 0.1955, 0], ["Ni", "4a", 0, 0, 0.25], ["Bi", "8h", 0.1408, 0.6408, 0]], "relaxed_in": "r²SCAN", "starting_structure": "a calculated one from the Materials Project"}, "ground_state": {"method": "r²SCAN", "program": "dft", "energy_above_hull_meV_per_atom": 0, "magnetic_order": "antiferromagnetic"}, "notes_on_the_results": {"notes": ["With 2% less and more volume (steps of 0.02 in ln V), and the shape and atoms relaxed, in the same magnetic order, the pressure changes by +1.84 and −1.66 GPa, which is a bulk modulus of 87.6 GPa. Each 1% of volume changes a by 0.40% and c by 0.21%.", "The integral of the spin density's size, which is 0.40 μB per atom, changes by −4.50% when squeezed and by +4.36% when stretched, so d ln m/d ln V is 2.22.", "The remaining notes are on the crystal's structure and ground state.", "DFT often gives a metal weak moments that the real one lacks, so this one's may not be real.", "Against the structure on which the magnetic orders were first compared, the lowest one's relaxation strains the crystal by up to 2.9%."]}, "run_times": {"this_property": ["r²SCAN relaxation in a fixed cell, 5 runs (28 atoms, 192 k-points, spin-polarised): from 63 s (1 step) to 2.5 min (4 steps) on 16 vCPUs (AMD EPYC), summing to 8.3 min."]}}